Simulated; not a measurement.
{"material": "amorphous Ge₄₀Sb₁₄Te₄₆", "nominal_atomic_percent": {"Ge": 40.0, "Sb": 14.0, "Te": 46.0}, "how_its_cells_were_made": "A learned potential (a NEP) cooled 6 melts of about 100 atoms (starting temperature 1200 K) at 0.7 K/ps, under 0.3 GPa, and another, PET-MAD, annealed them. VASP, in r²SCAN+rVV10 without spin, then relaxed each glass's atoms and volume at 0 K. The melts were cooled under a load, which was chosen to bring six trial glasses near their measured densities. So fast a quench leaves more disorder than a real glass has, and the composition may really crystallise or unmix.", "cell": "Number 1 of 6. One cell's values scatter about the glass's.", "atoms_in_the_cell": {"Ge": 40, "Sb": 14, "Te": 46}, "structure": {"method": "A learned potential's quench, last relaxed in r²SCAN+rVV10 by our DFT code.", "cubic_cell_side_angstrom": 14.585, "positions_angstrom": {"Ge": [[2.93, 9.53, 10.53], [4.53, 9.59, 3.08], [3.52, 8.88, 6.46], [11.02, 14.23, 11.01], [11.74, 9.46, 7.49], [7.22, 3.16, 4.77], [0.14, 11.52, 3.7], [4.0, 3.46, 1.75], [6.13, 0.58, 13.45], [1.44, 0.01, 9.19], [10.43, 10.74, 9.27], [7.07, 2.16, 11.75], [7.09, 13.71, 8.72], [13.24, 5.79, 12.81], [8.86, 11.36, 5.85], [5.03, 2.81, 8.93], [12.07, 2.72, 5.0], [7.89, 13.4, 13.64], [12.72, 5.2, 6.35], [8.97, 6.99, 7.44], [7.23, 1.49, 9.41], [11.06, 6.02, 14.07], [2.23, 14.51, 2.83], [5.16, 13.01, 10.18], [10.02, 10.31, 13.17], [1.07, 8.77, 6.02], [14.41, 14.41, 6.03], [4.99, 10.85, 6.7], [3.8, 14.25, 13.9], [1.46, 3.09, 4.67], [13.7, 2.95, 8.56], [2.39, 6.62, 0.6], [7.83, 5.03, 8.69], [7.52, 4.11, 0.51], [8.08, 7.61, 0.95], [2.15, 7.15, 11.82], [7.36, 7.87, 5.02], [7.18, 9.8, 6.72], [13.65, 10.72, 11.56], [12.32, 11.41, 14.41]], "Sb": [[6.44, 11.29, 14.49], [5.21, 12.79, 4.82], [14.18, 10.67, 7.34], [2.16, 10.97, 0.28], [10.9, 3.7, 11.05], [8.61, 0.55, 5.61], [2.64, 4.99, 8.45], [1.46, 3.13, 12.32], [9.37, 2.87, 8.65], [4.28, 12.62, 1.4], [9.96, 6.09, 3.33], [7.98, 12.89, 3.87], [9.58, 13.15, 7.7], [9.89, 14.34, 0.64]], "Te": [[14.41, 1.19, 3.61], [6.61, 1.56, 1.24], [8.06, 9.02, 9.07], [0.34, 7.81, 13.83], [10.23, 4.08, 1.28], [7.81, 8.66, 13.02], [14.58, 12.62, 1.33], [12.17, 1.17, 7.21], [3.42, 11.76, 8.62], [14.2, 1.33, 10.74], [10.6, 11.87, 1.86], [1.95, 5.22, 2.73], [9.39, 6.0, 12.01], [3.83, 1.9, 4.02], [9.69, 4.28, 5.54], [0.56, 5.36, 10.44], [1.58, 2.25, 7.43], [5.46, 0.14, 6.84], [2.2, 1.48, 0.25], [12.82, 12.56, 9.7], [2.04, 12.67, 5.05], [9.45, 2.1, 12.83], [2.11, 12.69, 12.54], [13.99, 3.7, 14.16], [0.89, 9.04, 3.38], [7.32, 9.62, 2.75], [10.78, 8.26, 0.83], [4.1, 7.72, 8.78], [10.55, 9.43, 5.12], [12.7, 12.38, 5.18], [3.67, 0.7, 10.66], [6.44, 4.99, 2.86], [5.96, 4.55, 6.81], [3.57, 5.25, 13.29], [6.15, 4.57, 10.84], [11.47, 9.08, 11.26], [12.17, 14.0, 13.49], [4.61, 7.33, 4.68], [12.66, 6.46, 3.97], [5.62, 10.95, 11.76], [4.38, 8.35, 0.68], [8.95, 12.44, 11.41], [11.61, 6.88, 8.28], [0.82, 6.15, 6.41], [10.72, 0.74, 3.78], [0.34, 9.02, 9.75]]}}, "density": {"method": "The volume that VASP's r²SCAN+rVV10 gave after the learned potential's quench.", "known_error": "It was about 4% under the measured density in 32 chalcogenide glasses and films.", "g_per_cm3": 5.61}, "thermal_conductivity": {"method": "Calculated by the harmonic theory of Allen and Feldman, in r²SCAN+rVV10 without spin, by our plane-wave PAW DFT code. That relaxed the cell's atoms again at its volume, to 0.003 eV/Å, and found its force constants by perturbation theory, at 300 eV and Γ. They were interpolated to 4×4×4 wavevectors. The long-ranged forces of the Born charges are left out in this cell, where the filled and empty levels at that k-point, which may be a defect's, lie within 0.5 eV, and the levels there are smeared by 0.05 eV. A mode's diffusivity sums its couplings to the others by the heat flux, and we gave that sum's delta function a Gaussian's standard deviation of 0.32 meV, which is four spacings of the lower half of the modes. The modes have Bose–Einstein statistics, and the structure is frozen at every temperature. Anharmonicity, the long free paths of sound waves, any electrons' heat and a film's interfaces are left out.", "known_error": "It usually reads low, and it failed its check on changes. For about 35 chalcogenide glasses and films at room temperature, it gave a median of about 0.75 of the measured value, and 0.6 to 1.15 for eight in ten. Most bulk selenides read about 0.7, as did Ge₂Sb₂Te₅, the best-measured film, while one laboratory's films and two Te-rich glasses mostly read high. It followed the changes among bulk Ge–Ga–Se glasses, but among like tellurides it did worse than assuming none. Other temperatures are unchecked, and many such glasses soften or crystallise below 600 K.", "cautions": ["Some of these results are doubtful; see the notes after them."], "at_300_k_w_per_m_k": 0.168, "along_x_y_and_z_at_300_k_w_per_m_k": [0.159, 0.172, 0.173], "by_temperature_w_per_m_k": {"100 K": 0.157, "150 K": 0.164, "200 K": 0.166, "250 K": 0.167, "300 K": 0.168, "400 K": 0.169, "500 K": 0.169, "600 K": 0.169}, "notes_on_the_results": {"cautions": ["In this cell, some interpolated modes away from Γ are imaginary, and are left out.", "In this cell, halving or doubling the Gaussian changes the value at 100 K by 10%."]}}, "run_times": ["r²SCAN+rVV10 relaxation, perturbation theory and Allen–Feldman sums in our DFT code (100 atoms): 976 s on 16 vCPUs (AMD EPYC)."]}